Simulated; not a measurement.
{"formula": "FeInNpO6", "space_group": "P4_2nm", "property": "effective masses", "method": {"name": "r²SCAN+U without spin–orbit coupling or phonons, as the bare bands' conductivity masses, averaged over each edge's carriers at 300 K", "program": "The DFT code and BoltzTraP2 26.3.1"}, "notes": ["A carrier's mass is the harmonic mean over directions.", "The distance to the next band is the least at one k-point, among the states within 0.1 eV of the edge.", "A density-of-states mass is that of one band with both spins which would hold as many carriers.", "The moments are held in their order, which a real crystal may have lost at 300 K. Another order, even of nearly the same energy, can halve or double a heavy mass.", "Values are capped at 50 mₑ. A heavier mass is only rough, and the interpolation's noise can make it far too light.", "These masses can depend strongly on the U, and with the same U two codes differed by a quarter in one of our tests. Real carriers in such a crystal may hop as small polarons, which are left out.", "In reality an actinide's 5f bands are much changed by spin–orbit coupling and by correlation, which are left out, so the figures for any edge that is made of them are only a rough guide.", "The remaining notes are on the crystal's structure and ground state.", "A partly filled 5f shell has several states in r²SCAN, and a calculation can end in one that is up to 0.1 eV per atom above the lowest, with another gap and another ranking of the magnetic orders.", "The ground state's moments on neptunium are the spins alone, without the orbital moments that spin–orbit coupling brings. The real moments on neptunium, and their order, may be quite different, or they may vanish.", "r²SCAN puts the filled 5f levels of neptunium too high and the empty ones too low, so the real gap may be much wider than r²SCAN's, as it was by 1.5 to 2 eV in our tests of three dioxides.", "With spin–orbit coupling a gap in r²SCAN+U is usually too narrow, so it needn't be nearer the real one than the gap without.", "r²SCAN+U can choose the wrong magnetic order, or give one to a crystal that really has none."], "caution": "Some of these results are doubtful; see the notes after them.", "values": {"electron_mass_mₑ": 2.7, "electron_masses_by_direction_mₑ": {"in the ab plane": 2.4, "along c": 3.9}, "electron_density_of_states_mass_mₑ": 1.6, "effective_density_of_conduction_states_at_300_K_per_cm3": 5e+19, "conduction_bottom_at": "Γ", "distance_to_the_next_conduction_band_of_its_spin_eV": 0.07, "distance_to_the_conduction_bottom_of_the_other_spin_eV": 0.24, "hole_mass_mₑ": 30, "hole_masses_by_direction_mₑ": {"in the ab plane": 22, "along c": "over 50"}, "hole_density_of_states_mass_mₑ": 21, "effective_density_of_valence_states_at_300_K_per_cm3": 2.5e+21, "valence_top_at": "Γ", "distance_to_the_next_valence_band_of_its_spin_eV": 0.0, "distance_to_the_valence_top_of_the_other_spin_eV": 0.34}, "structure": {"cell": {"a": 4.839, "c": 9.62}, "sites": [["Fe", "2a", 0, 0, 0], ["In", "2a", 0, 0, 0.3321], ["Np", "2a", 0, 0, 0.6654], ["O", "4c", 0.1871, 0.1871, 0.8349], ["O", "4c", 0.1971, 0.1971, 0.1575], ["O", "4c", 0.2039, 0.2039, 0.5067]], "relaxed_in": "r²SCAN+U (U = 2.5 eV on Fe)", "starting_structure": "a calculated one from the Alexandria database"}, "ground_state": {"method": "r²SCAN+U", "program": "dft", "energy_above_hull_meV_per_atom": 15, "magnetic_order": "ferromagnetic"}, "notes_on_the_results": {"notes": ["Holes, whose edge lies at Γ: 22.0 mₑ in the ab plane and 120 along c, with a harmonic mean of 30.3. Their density-of-states mass, that of one band with both spins which would hold as many carriers as all their valleys do, is 21.2 mₑ. At the edge's own wavevector, the next band of its spin lies 0.02 eV lower. Among the states within 0.1 eV of the edge, that vertical distance falls to zero. The other spin's edge lies about 0.34 eV lower."], "on_the_method": {"known_error": "We have no test on magnets or on bands as narrow as its holes', whose masses depend strongly on the functional and the U, and whose real carriers often hop as small polarons."}}, "run_times": {"this_property": ["r²SCAN+U single point with band energies, 7 runs (18 atoms, 196 k-points, spin-polarised): from 22 s (bands at 3 k-points) to 3.7 min (bands at 320 k-points) on 16 vCPUs, summing to 9.5 min.", "BoltzTraP2, band interpolation and Boltzmann transport (18 atoms, 18 bands, 194 irreducible k-points): 14 s on 4 vCPUs (AMD EPYC).", "Together these used 2.6 vCPU-hours."]}}